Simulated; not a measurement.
{"formula": "Mg2SnF6", "space_group": "P-31m", "property": "lattice thermal conductivity", "of": {"temperature_K": 600}, "method": {"name": "the phonons' Boltzmann equation with three-phonon, four-phonon and isotope scattering, and wave-like tunnelling between branches, on forces from r²SCAN", "program": "The DFT code, phono3py 4.13 and FourPhonon 1.3, with our own scripts for the force constants", "known_error": "In our tests near 300 K, some in PBEsol, crystals that were too anharmonic for this method or had imaginary modes came out at 0.3 to 4 times the measured value."}, "notes": ["The crystal is taken as perfectly ordered, and any mixing of its elements on one kind of site, as in a solid solution, would usually lower the conductivity, and greatly if their masses differ widely.", "Wavevectors q are in the reciprocal axes of the conventional cell.", "The values leave out spin–orbit coupling.", "The remaining notes are on the crystal's structure and ground state.", "The gap of a halide in r²SCAN is typically 25 to 35% too narrow, by our tests."], "caution": "Some of these results are doubtful; see the notes after them.", "structure": {"cell": {"a": 5.255, "c": 5.095}, "sites": [["Mg", "2c", "1/3", "2/3", 0], ["Sn", "1b", 0, 0, 0.5], ["F", "6k", 0.3669, 0, 0.2109]], "relaxed_in": "r²SCAN", "starting_structure": "a calculated one from the Alexandria database"}, "values": {"conductivity_W_per_m_K": null}, "ground_state": {"method": "r²SCAN", "program": "dft", "energy_above_hull_meV_per_atom": 66, "magnetic_order": "none"}, "notes_on_the_results": {"notes": ["The conductivity isn't settled, since in displacements as large as thermal motion's at 600 K the cubic forces are 30.0% of the harmonic ones, and we trust force constants of the lattice at rest only up to 30%. The fitted force constants give no imaginary phonon.", "Its phonons' widths are on average 13.4% of their frequencies, where we trust this perturbation theory only up to 8%. The solution itself came to 1.59 W/(m K), as a mean over directions. That and the figures below may be far off, and count as no values. In our tests, crystals that were too anharmonic mostly came out at 0.4 to 0.9 times their measured conductivities, but CuI at 4 times. The force constants were fitted to the forces in 100 randomly displaced supercells, with Born charges found by perturbation theory with r²SCAN.", "By direction, the solution came to 1.75 W/(m K) in the plane of a and b, and 1.29 along c.", "The heat capacity is 2.93 MJ/(m³ K). In displacements as large as classical thermal motion's, the cubic forces are 30% of the harmonic ones. The strongest bonds set that figure, which says little of a loosely held atom. Over all the modes, most of which carry little heat, the phonons' widths are on average 13.4% of their frequencies. Four-phonon collisions make 25% of the scattering of those that carry the heat.", "Half of the heat is carried by phonons below 80 cm⁻¹, and nine tenths below 310, in a spectrum that reaches 561. Half is carried by free paths of over 0.87 nm, in modes that hold 6.2% of the heat capacity. Half is carried by phonons that are faster than 2.4 km/s, and half by those that live longer than 0.44 ps. These medians follow whichever modes still carry the heat, so more scattering can raise them.", "By frequency, in steps of 50 cm⁻¹ from zero, the shares of the heat are 32, 23, 7, 10, 10, 8, 3, 2 and 2%, with 3% above 450. By branch, counted from the lowest at each wavevector, the first 6 carry 17, 23, 12, 2, 1 and 3%, and the other 21 together 42%.", "These are the 8 modes with the largest shares of the heat on this mesh of 1,331 wavevectors, each with its number of equivalent wavevectors, its frequency, speed and lifetime, and their joint share: branch 2 at q = (1/11, 0, 1/11), ×12, 24 cm⁻¹, 3.3 km/s, 5.3 ps, 3.6%; branch 3 at q = (1/11, 0, 0), ×6, 38 cm⁻¹, 5.5 km/s, 2.9 ps, 3.2%; branch 1 at q = (1/11, 0, 1/11), ×12, 20 cm⁻¹, 2.4 km/s, 7.2 ps, 2.6%; branch 2 at q = (1/11, 0, 0), ×6, 22 cm⁻¹, 3.2 km/s, 6.7 ps, 2.6%; branch 3 at q = (1/11, 0, 1/11), ×12, 46 cm⁻¹, 4.8 km/s, 1.1 ps, 1.6%; branch 2 at q = (1/11, 1/11, 0), ×6, 33 cm⁻¹, 3.0 km/s, 5.4 ps, 1.3%; branch 2 at q = (2/11, 0, 1/11), ×12, 42 cm⁻¹, 3.1 km/s, 2.3 ps, 1.1%; branch 1 at q = (1/11, 0, 0), ×6, 14 cm⁻¹, 1.9 km/s, 8.0 ps, 1.0%. The modes nearest Γ also stand for the longer waves that the mesh misses, so their shares, and those of the lowest frequencies, depend on the mesh. The four-phonon rates are sampled at random, so the lifetime and share of a mode that is scattered mostly that way can be far off.", "It would be 18% higher without four-phonon scattering, the same with one isotope of each element, and the same by relaxation times, which treat every collision as resisting the flow. Tunnelling between modes gives 52% of it, or 0.83 W/(m K), which is left out of the shares of the heat above. Our own correction for the longest sound waves, which phono3py's mesh samples poorly, gives 3% of the conductivity. In grains of 100 nm, whose walls scatter every phonon, it is 1.56 W/(m K), or 98% as much. That includes 0.83 W/(m K) of tunnelling, which was calculated again with the walls' scattering added to the modes' widths. Of the heat in those grains, tunnelling aside, half is carried below 89 cm⁻¹ and nine tenths below 314, and the lowest three branches carry 50%. With tunnelling, the conductivity within such a grain is 1.71 W/(m K) along a, 1.71 along b and 1.26 along c. Tunnelling isn't calculated again for the mean values without four-phonon scattering and with one isotope of each element, but is held at 0.83 W/(m K).", "By the fitted force constants, the lowest optical mode at Γ is 95 cm⁻¹, with 62% of its kinetic energy on F and 37% on Sn; and the lowest mode of the waves that double the cell, at L, is 24 cm⁻¹, moving the atoms mostly perpendicular to c, with 42% of its kinetic energy on Sn, 42% on F and 16% on Mg. Under 40 cm⁻¹ the fit can be off by tens of cm⁻¹, and can hide a weak instability. A mode can be low because its atoms are heavy, so these shares needn't show which atom is held most loosely.", "At 600 K its phonons are strongly damped. Heat then also shifts their frequencies, which is left out, and can change the value by a third or more.", "A separate calculation of its harmonic spectrum, by frozen waves, found no imaginary mode at its own wavevectors."]}, "run_times": {"this_property": ["Drawing of randomly displaced supercells: 2 s on 4 vCPUs (AMD EPYC).", "r²SCAN single point, 90 runs: from 8 s (27 atoms, 12 k-points) to 23 s (45 atoms, 9 k-points) on 4 vCPUs (AMD EPYC), summing to 22 min.", "r²SCAN single point, 14 runs (45 atoms, 12 k-points): 8 to 10 s each on 16 vCPUs (AMD EPYC), summing to 2.1 min.", "r²SCAN DFPT permittivity and Born charges with their ground state (9 atoms, 96 k-points, further k-points of its own for the field's response): 17 s on 4 vCPUs (AMD EPYC).", "phono3py and FourPhonon, phonon Boltzmann transport with three-phonon scattering and randomly sampled four-phonon processes, after a fit of force constants to given forces (9 atoms, 1,331 three-phonon q-points): 4.5 min on 16 vCPUs (AMD EPYC).", "Together these used 3.2 vCPU-hours."]}}